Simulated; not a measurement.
{"subject": "A step of wet etching: the Si–O bond of Si(CH₃)₃–OH, attacked in water by F⁻, with 3 further water molecules", "context": "The cluster is a free molecule that stands for one site of a low-k organosilicate, with no lattice to hold it. The etchant is met in ammonium fluoride and buffered HF. Clusters and etchants are crossed systematically, so this needn't be a workable etch, and one step's rate isn't a film's etch rate.", "cluster_smiles": "C[Si:1](C)(C)[OH:2]", "etchant_smiles": "[F-:3]", "numbered_atoms": "1 is the centre, 2 leaves it, and 3 or an atom like it attacks. Protons on N, O, S and halogens are free to move, so the names are of the starting forms.", "total_charge": -1, "method": {"search": "A learned potential (OrbMol-v2), with a correction for the solvent that we fitted to DFT, searched at random for the complexes, intermediates and saddles, with protons passing directly or by way of the other molecules. It kept only paths on which the named etchant breaks the named bond, though a water may bind the centre too, and which leave the cluster's other bonds whole. So an attack by another of the molecules, on another bond or on a capping group may be faster. Most of that search ran on a quicker network that we taught to copy the potential, which then refined the lowest. All structures are closed shells, so no path by way of radicals, or of the solid's own electrons and holes, was searched.", "structures_and_vibrations": "B3LYP-D4 in PySCF, in a C-PCM continuum of water with SMD's radii (but at least 2 Å for metals), then converged the lowest candidates, followed each saddle downhill to both its ends by relaxations in short steps, and gave the vibrations, by differences of its forces. Its basis is def2-SVP on H to F, and def2-TZVP on heavier atoms without the main groups' f functions, with diffuse functions on N, chalcogens and halogens. Every structure, vibration and energy here is from DFT or beyond. ", "energies": "Final energies are single points by PySCF, in the def2-TZVPD basis with density fitting, in SMD's continuum of water at 25 °C, with SMD18's radii for Br and I and at least 2 Å for each metal. Elements past Kr have def2's scalar-relativistic core potentials, and there is no other relativity, no spin–orbit coupling and no counterpoise correction. The second continuum is C-PCM, with 1.2 times the van der Waals radii (1.32 Å for H, and at least 2.4 Å for metals) and no surface tensions. The values in a vacuum are on the same structures. There most ions with two or more negative charges don't bind their last electrons, which only the basis holds in. CCSD(T) is a composite estimate of its basis limit in a vacuum, with ωB97M-V's solvation energy added: Hartree–Fock in quadruple zeta, MP2's correlation extrapolated from triple and quadruple zeta (both by PySCF), and Psi4's DLPNO-CCSD(T) less its local MP2 in triple zeta, with its normal cut-offs, but for a tight one on pairs and looser ones on triples. The bases are jun-cc-pV(n+d)Z for H, B to F and Al to Cl, cc-pwCVnZ for the d block, and aug-cc-pwCVnZ less its highest diffuse shell for the heavier p block, with core potentials from Cu on. The d block's outer cores and the heavier p block's d shells are correlated, and other cores are frozen. On 14 small reactions of ours, the local approximation was 0.014 eV (0.6% of their mean size) from canonical CCSD(T) on average, and at most 0.04 eV (3%), and bound every complex a little too weakly.", "charges_and_bond_orders": "Charges, Wiberg's bond orders (both in intrinsic atomic orbitals) and frontier levels are ωB97M-V's in SMD. Atoms are numbered by their lines in that point's own structure, and angles are in degrees.", "free_energies": "A free energy adds to each method's energy the zero-point and thermal terms of a rigid rotor and harmonic oscillator, with Grimme's free-rotor entropy for soft modes, at 1 mol/L. Each state is the lowest arrangement that was found for it, with no symmetry number or entropy of conformers, so values are for one bond. Changes of conformer and of hydrogen bonds, the moves of protons away from an intermediate's centre or within the reactants' and products' complexes, and a metal's uptake of water are all taken to be fast.", "barriers_and_rates": "The barrier is the largest rise in free energy along the path, from the separate reactants, their complex, or any intermediate that is reached before that rise's top. B3LYP-D4, with estimated thermal terms, judges which minima off the path are so reached. But where such a minimum seemed deep enough to raise the barrier, and its way in lay within about 30 kJ/mol of that top, ωB97M-V at 25 °C settles it for all methods. Every method's barrier is along the path that is lowest by ωB97M-V, which needn't be its own lowest. Rates are Eyring's, with no tunnelling or recrossing. The continuum is that of pure water at 25 °C at every temperature, which is a rough stand-in for a hot or concentrated bath, and its own entropy is counted in the energy. Bringing molecules together costs a gas's entropy here, so a barrier from the separate reactants probably grows too fast with temperature, by roughly 15 kJ/mol in 100 K, and these rates give no reliable activation energy."}, "known_errors": "These calculations missed their check against measurements, in every method. On 31 measured rates of molecules in water, ωB97M-V's barriers are 13 kJ/mol (17%) off on average, which is over a hundredfold in rate. It orders 49 of 53 clearly different pairs of molecules' rates rightly, but its differences are about as far off as the measured ones are large. Against 19 etch rates of Si, Ge and their compounds, each taken as one site's barrier, it's 27 kJ/mol (30%) off, and orders only 16 of 21 clear pairs rightly, so it doesn't predict selectivities. Its 22 activation energies are 30 kJ/mol (51%) too low on average. No molecule tested an oxidation, fluoride's attack on Si, or any bond of Si or Ge but Si–O, and nothing tested HfO₂, ZrO₂, a low-k film or any III–V compound but AlN. For Si–O bonds, ωB97M-V's barriers are 13 kJ/mol (19%) too high on average for four methylsiloxanes with H₃O⁺ and OH⁻, but 30 (30%) too low against six etch rates of silica. In our own tests, three new searches in place of the one, with an earlier and less thorough way of following them up, moved 102 barriers by 4 kJ/mol (6%) on average, 13 of them by over 10, and by at most 26. Converging and vibrating the structures again in a triple-zeta basis on every atom moved 21 smaller cases' barriers by 1.2 kJ/mol (1.4%) on average, and by at most 4. The forces leave out the grid's response. Adding it, on a finer grid, moved 34 structures' free energies by 0.3 kJ/mol on average (0.4% of a typical barrier), and by at most 3.", "separate_reactants": {"about": "The zero of every level is the cluster alone at 1 mol/L, and the etchant together with its waters at 1 mol/L, each in the continuum.", "cluster": {"centre": "Si2", "centre's_charge": 1.61, "centre's_neighbours": [{"atoms": "Si2–O5", "group": "OH, which leaves", "length_ang": 1.684, "bond_order": 0.73, "charge": -0.92, "hydrogen_bonds_accepted": 0}, {"atoms": "Si2–C1", "group": "CH₃", "length_ang": 1.867, "bond_order": 0.82, "charge": -0.92, "angle_from_the_leaving_atom": 109}, {"atoms": "Si2–C3", "group": "CH₃", "length_ang": 1.862, "bond_order": 0.84, "charge": -0.91, "angle_from_the_leaving_atom": 104}, {"atoms": "Si2–C4", "group": "CH₃", "length_ang": 1.867, "bond_order": 0.82, "charge": -0.92, "angle_from_the_leaving_atom": 109}], "highest_filled_eV": -10.185, "lowest_empty_eV": 0.965}, "etchant_with_its_waters": {"molecules": "F⁻ + 3 H₂O", "highest_filled_eV": -11.043, "imaginary_modes_counted_as_real_per_cm": ["44i"]}}, "mechanism": "associative: the centre takes a new group, and the bond breaks afterwards", "lowest_path_found": [{"point": "the reactants' complex", "molecules": "SiC₃H₁₀O + F⁻ + 3 H₂O", "free_energy_at_25_C_kJ_per_mol": {"ωB97M-V": 27.3, "PBE0-D3(BJ)": 25.0, "r²SCAN-D4": 21.6, "LC-ωPBE-D3(BJ)": 30.2, "CCSD(T)": 29.1, "ωB97M-V in C-PCM": 27.4}, "energy_without_thermal_terms_by_ωB97M-V_kJ_per_mol": -39.4, "centre": "Si2", "centre's_charge": 1.59, "centre's_neighbours": [{"atoms": "Si2–O5", "group": "OH, which leaves", "length_ang": 1.673, "bond_order": 0.75, "charge": -0.92, "hydrogen_bonds_accepted": 1}, {"atoms": "Si2–C1", "group": "CH₃", "length_ang": 1.87, "bond_order": 0.81, "charge": -0.92, "angle_from_the_leaving_atom": 109}, {"atoms": "Si2–C3", "group": "CH₃", "length_ang": 1.865, "bond_order": 0.83, "charge": -0.91, "angle_from_the_leaving_atom": 106}, {"atoms": "Si2–C4", "group": "CH₃", "length_ang": 1.869, "bond_order": 0.82, "charge": -0.91, "angle_from_the_leaving_atom": 110}]}, {"point": "saddle 1", "what": "Between the two ends of its descents, Si2–F6 forms.", "unstable_mode_per_cm": "116i", "that_mode_mostly_changes": ["Si2–F6"], "free_energy_at_25_C_kJ_per_mol": {"ωB97M-V": 84.9, "PBE0-D3(BJ)": 91.8, "r²SCAN-D4": 87.1, "LC-ωPBE-D3(BJ)": 91.4, "CCSD(T)": 89.5, "ωB97M-V in C-PCM": 86.7}, "energy_without_thermal_terms_by_ωB97M-V_kJ_per_mol": 29.4, "centre": "Si2", "centre's_charge": 1.56, "centre's_neighbours": [{"atoms": "Si2–O5", "group": "OH, which leaves", "length_ang": 1.771, "bond_order": 0.57, "charge": -0.85, "hydrogen_bonds_accepted": 2}, {"atoms": "Si2–C1", "group": "CH₃", "length_ang": 1.876, "bond_order": 0.84, "charge": -0.89, "angle_from_the_leaving_atom": 99}, {"atoms": "Si2–C3", "group": "CH₃", "length_ang": 1.874, "bond_order": 0.84, "charge": -0.88, "angle_from_the_leaving_atom": 96}, {"atoms": "Si2–C4", "group": "CH₃", "length_ang": 1.873, "bond_order": 0.84, "charge": -0.89, "angle_from_the_leaving_atom": 99}, {"atoms": "Si2–F6", "group": "F", "length_ang": 2.398, "bond_order": 0.15, "charge": -0.76, "hydrogen_bonds_accepted": 1, "angle_from_the_leaving_atom": 175}]}, {"point": "intermediate 1", "what": "an adduct", "molecules": "SiC₃H₁₀OF⁻ + 3 H₂O", "free_energy_at_25_C_kJ_per_mol": {"ωB97M-V": 68.3, "PBE0-D3(BJ)": 76.3, "r²SCAN-D4": 70.1, "LC-ωPBE-D3(BJ)": 76.8, "CCSD(T)": 70.4, "ωB97M-V in C-PCM": 68.9}, "energy_without_thermal_terms_by_ωB97M-V_kJ_per_mol": 12.9, "centre": "Si2", "centre's_charge": 1.56, "centre's_neighbours": [{"atoms": "Si2–O5", "group": "OH, which leaves", "length_ang": 1.868, "bond_order": 0.46, "charge": -0.86, "hydrogen_bonds_accepted": 2}, {"atoms": "Si2–C1", "group": "CH₃", "length_ang": 1.892, "bond_order": 0.81, "charge": -0.89, "angle_from_the_leaving_atom": 93}, {"atoms": "Si2–C3", "group": "CH₃", "length_ang": 1.89, "bond_order": 0.82, "charge": -0.88, "angle_from_the_leaving_atom": 90}, {"atoms": "Si2–C4", "group": "CH₃", "length_ang": 1.889, "bond_order": 0.82, "charge": -0.89, "angle_from_the_leaving_atom": 92}, {"atoms": "Si2–F6", "group": "F", "length_ang": 1.91, "bond_order": 0.34, "charge": -0.67, "hydrogen_bonds_accepted": 1, "angle_from_the_leaving_atom": 176}]}, {"point": "saddle 2", "what": "Between the two ends of its descents, Si2–O5 breaks.", "unstable_mode_per_cm": "88i", "that_mode_mostly_changes": ["Si2–O5"], "free_energy_at_25_C_kJ_per_mol": {"ωB97M-V": 96.4, "PBE0-D3(BJ)": 98.6, "r²SCAN-D4": 89.2, "LC-ωPBE-D3(BJ)": 105.7, "CCSD(T)": 101.3, "ωB97M-V in C-PCM": 94.9}, "energy_without_thermal_terms_by_ωB97M-V_kJ_per_mol": 37.9, "centre": "Si2", "centre's_charge": 1.63, "centre's_neighbours": [{"atoms": "Si2–O5", "group": "OH, which leaves", "length_ang": 2.817, "bond_order": 0.09, "charge": -0.94, "hydrogen_bonds_accepted": 2}, {"atoms": "Si2–C1", "group": "CH₃", "length_ang": 1.871, "bond_order": 0.84, "charge": -0.9, "angle_from_the_leaving_atom": 78}, {"atoms": "Si2–C3", "group": "CH₃", "length_ang": 1.864, "bond_order": 0.84, "charge": -0.9, "angle_from_the_leaving_atom": 81}, {"atoms": "Si2–C4", "group": "CH₃", "length_ang": 1.871, "bond_order": 0.84, "charge": -0.9, "angle_from_the_leaving_atom": 78}, {"atoms": "Si2–F6", "group": "F", "length_ang": 1.686, "bond_order": 0.55, "charge": -0.63, "hydrogen_bonds_accepted": 0, "angle_from_the_leaving_atom": 179}]}, {"point": "the products' complex", "molecules": "SiC₃H₉F + OH⁻ + 3 H₂O", "free_energy_at_25_C_kJ_per_mol": {"ωB97M-V": 73.3, "PBE0-D3(BJ)": 70.8, "r²SCAN-D4": 65.6, "LC-ωPBE-D3(BJ)": 78.7, "CCSD(T)": 74.5, "ωB97M-V in C-PCM": 79.7}, "energy_without_thermal_terms_by_ωB97M-V_kJ_per_mol": 19.4, "centre": "Si2", "centre's_charge": 1.65, "centre's_neighbours": [{"atoms": "Si2–O5", "group": "OH₂, which leaves", "length_ang": 3.97, "bond_order": 0, "charge": -0.89, "hydrogen_bonds_accepted": 0}, {"atoms": "Si2–C1", "group": "CH₃", "length_ang": 1.855, "bond_order": 0.84, "charge": -0.92}, {"atoms": "Si2–C3", "group": "CH₃", "length_ang": 1.855, "bond_order": 0.85, "charge": -0.92}, {"atoms": "Si2–C4", "group": "CH₃", "length_ang": 1.855, "bond_order": 0.85, "charge": -0.92}, {"atoms": "Si2–F6", "group": "F", "length_ang": 1.666, "bond_order": 0.58, "charge": -0.58, "hydrogen_bonds_accepted": 2}]}], "barrier": {"at_25_C_kJ_per_mol": {"ωB97M-V": 96.4, "PBE0-D3(BJ)": 98.6, "r²SCAN-D4": 89.2, "LC-ωPBE-D3(BJ)": 105.7, "CCSD(T)": 101.3, "ωB97M-V in C-PCM": 94.9}, "range_over_the_methods_kJ_per_mol": 16.5, "that_range_as_percent_of_ωB97M-V's_barrier": 17, "by_ωB97M-V_it_runs": "from the separate reactants to saddle 2", "its_parts_by_ωB97M-V_kJ_per_mol": {"energy_in_a_vacuum": -20.9, "the_continuum": 58.8, "zero_point_energy": 3.2, "thermal_enthalpy": -2.1, "minus_T_times_entropy": 57.4}, "the_same_rise_by_the_structures'_B3LYP-D4_kJ_per_mol": 103.9}, "rates": [{"celsius": 25, "barrier_by_ωB97M-V_kJ_per_mol": 96.4, "log10_of_the_rate_per_second_with_1_mol_per_L_of_etchant": {"ωB97M-V": -4.1, "PBE0-D3(BJ)": -4.5, "r²SCAN-D4": -2.8, "LC-ωPBE-D3(BJ)": -5.7, "CCSD(T)": -5.0, "ωB97M-V in C-PCM": -3.8}, "log10_of_the_dilute_rate_constant_from_the_separate_reactants_by_ωB97M-V_L_per_mol_s": -4.1}, {"celsius": 80, "barrier_by_ωB97M-V_kJ_per_mol": 107.1, "log10_of_the_rate_per_second_with_1_mol_per_L_of_etchant": {"ωB97M-V": -3.0, "PBE0-D3(BJ)": -3.3, "r²SCAN-D4": -1.9, "LC-ωPBE-D3(BJ)": -4.4, "CCSD(T)": -3.7, "ωB97M-V in C-PCM": -2.8}}], "net_reaction": {"about": "That bond's reaction with the neutral reagent, between separate molecules in the continuum with no explicit water, each at 1 mol/L but for water, which is pure. Against eight measured equilibria, ωB97M-V's net reactions are 28 kJ/mol (109%) too favourable for the four in which HF replaces a borate's OH, and 6 (47%) off on average for the rest. Against the NBS tables (Wagman et al., J. Phys. Chem. Ref. Data 11, Suppl. 2, 1982), ωB97M-V in SMD hydrates a lone HF 14 kJ/mol (43%) too weakly, and a water 4 kJ/mol (16%) too strongly, which by itself makes the side with HF too high.", "smiles": "C[Si](C)(C)O + F >> C[Si](C)(C)F + O", "free_energy_at_25_C_kJ_per_mol": {"ωB97M-V": -44.4, "PBE0-D3(BJ)": -42.7, "r²SCAN-D4": -46.2, "LC-ωPBE-D3(BJ)": -43.6, "CCSD(T)": -43.5, "ωB97M-V in C-PCM": -41.5}, "energy_without_thermal_terms_by_ωB97M-V_kJ_per_mol": -53.0}, "starts_in_the_search": 10370, "series": ["Si–OH, with OH or CH₃ on the centre, in which what changes is the number of CH₃ groups on the centre", "Si(CH₃)₃–OH with each etchant"], "structures_ang": {"the separate cluster": ["C 0.911 1.222 0.912", "Si -0.200 0.143 -0.131", "C 0.673 -0.459 -1.662", "C -0.860 -1.277 0.886", "O -1.486 1.062 -0.714", "H 0.367 1.624 1.784", "H 1.302 2.073 0.330", "H 1.771 0.643 1.290", "H 1.034 0.386 -2.272", "H 1.545 -1.077 -1.388", "H 0.004 -1.074 -2.286", "H -1.527 -1.919 0.288", "H -0.032 -1.901 1.262", "H -1.428 -0.909 1.757", "H -2.073 1.462 -0.056"], "the reactants' complex": ["C 0.347 1.383 0.682", "Si 0.308 0.572 -1.002", "C 1.844 0.981 -1.979", "C -1.228 1.099 -1.927", "O 0.318 -1.091 -0.819", "F -1.385 -2.020 0.852", "O -3.213 -0.208 1.220", "O 2.340 -1.947 0.942", "O 0.257 -1.925 2.850", "H 1.241 1.077 1.249", "H -0.543 1.110 1.272", "H 0.364 2.482 0.585", "H 2.752 0.662 -1.441", "H 1.915 2.068 -2.151", "H 1.834 0.481 -2.961", "H -2.140 0.823 -1.372", "H -1.278 0.624 -2.921", "H -1.239 2.193 -2.071", "H -0.377 -1.472 -0.201", "H -2.504 -0.892 1.069", "H -2.844 0.609 0.854", "H 1.727 -1.957 1.710", "H 1.748 -1.662 0.211", "H 0.172 -1.042 3.239", "H -0.416 -1.948 2.110"], "saddle 1": ["C 1.541 -1.149 -0.162", "Si 0.169 -0.027 0.450", "C -0.411 1.401 -0.617", "C -0.004 0.128 2.308", "O -1.214 -1.082 0.122", "F 1.990 1.505 0.738", "O -1.616 -1.561 -2.547", "O 3.287 1.684 -1.415", "O -3.657 -0.062 0.809", "H 1.619 -1.084 -1.261", "H 2.520 -0.899 0.265", "H 1.306 -2.199 0.085", "H -0.417 2.341 -0.046", "H 0.262 1.544 -1.477", "H -1.427 1.223 -1.004", "H -0.949 0.644 2.551", "H -0.058 -0.877 2.761", "H 0.824 0.678 2.773", "H -1.154 -1.954 0.541", "H -0.741 -1.450 -2.949", "H -1.467 -1.388 -1.585", "H 3.087 0.873 -1.905", "H 2.757 1.598 -0.552", "H -2.768 -0.424 0.567", "H -3.478 0.538 1.548"], "intermediate 1": ["C 1.488 -1.168 -0.249", "Si 0.263 0.097 0.441", "C -0.501 1.424 -0.668", "C -0.040 0.113 2.305", "O -1.202 -1.020 0.131", "F 1.719 1.311 0.673", "O -1.479 -1.629 -2.472", "O 3.315 1.773 -1.363", "O -3.544 0.009 0.934", "H 1.545 -1.063 -1.347", "H 2.506 -1.035 0.148", "H 1.167 -2.202 -0.042", "H -0.598 2.371 -0.110", "H 0.166 1.629 -1.522", "H -1.491 1.155 -1.063", "H -0.987 0.638 2.523", "H -0.159 -0.917 2.684", "H 0.761 0.602 2.878", "H -1.109 -1.871 0.584", "H -0.587 -1.555 -2.841", "H -1.367 -1.400 -1.506", "H 3.410 0.925 -1.820", "H 2.707 1.579 -0.603", "H -2.666 -0.368 0.641", "H -3.317 0.604 1.663"], "saddle 2": ["C 2.357 -0.720 -0.441", "Si 1.474 0.711 0.379", "C 0.208 1.608 -0.654", "C 1.076 0.532 2.199", "O -0.528 -1.271 0.333", "F 2.692 1.875 0.416", "O -0.968 -1.547 -2.145", "O -3.303 -0.096 -1.554", "O -2.592 -0.064 1.167", "H 1.864 -1.000 -1.385", "H 3.401 -0.447 -0.669", "H 2.368 -1.609 0.207", "H 0.626 1.828 -1.650", "H -0.716 1.033 -0.785", "H -0.045 2.570 -0.177", "H 1.293 -0.485 2.558", "H 1.673 1.242 2.794", "H 0.011 0.734 2.392", "H -0.202 -2.032 0.831", "H -0.294 -1.021 -2.598", "H -0.733 -1.478 -1.131", "H -2.508 -0.584 -1.870", "H -3.138 -0.007 -0.587", "H -1.725 -0.573 0.891", "H -2.290 0.800 1.480"], "the products' complex": ["C 0.357 -1.238 0.504", "Si 1.307 0.310 0.883", "C 3.029 0.292 0.195", "C 1.242 0.777 2.677", "O -0.254 0.844 -2.729", "F 0.516 1.533 0.073", "O -2.568 -0.100 -1.936", "O -2.639 -2.588 -1.165", "O -2.462 1.418 0.200", "H 0.831 -2.100 1.002", "H 0.338 -1.435 -0.580", "H -0.682 -1.162 0.864", "H 3.621 -0.500 0.686", "H 3.537 1.254 0.369", "H 3.022 0.090 -0.889", "H 1.751 1.738 2.857", "H 1.746 0.005 3.283", "H 0.201 0.860 3.028", "H 0.111 1.205 -1.906", "H -1.160 0.478 -2.454", "H -3.298 0.142 -2.523", "H -1.867 -2.667 -0.586", "H -2.624 -1.618 -1.478", "H -2.537 0.838 -0.629", "H -1.516 1.623 0.256"]}, "run_times": ["search by a learned potential (OrbMol-v2) plus a model of solvation (25 atoms): 668 s on 32 vCPUs (AMD EPYC).", "convergence of saddles, with the descents to their ends, by B3LYP-D4 in C-PCM water, in PySCF, 2 runs (25 atoms): 550 to 631 s each on 8 vCPUs (AMD EPYC).", "relaxation of the lowest candidates by B3LYP-D4 in C-PCM water, in PySCF, 4 runs (25 atoms): 29 to 454 s each on 8 vCPUs (AMD EPYC, Intel Xeon).", "vibrations by B3LYP-D4 in C-PCM water, in PySCF, 5 runs (25 atoms): 509 to 676 s each on 16 vCPUs (AMD EPYC, Intel Xeon).", "search by a learned potential (OrbMol-v2) plus a model of solvation, 3 runs (10 to 15 atoms): 19 to 170 s each on 16 vCPUs (Intel Xeon).", "relaxation of the lowest candidates by B3LYP-D4 in C-PCM water, in PySCF, 5 runs (2 to 15 atoms): 12 to 149 s each on 4 vCPUs (AMD EPYC, Intel Xeon).", "vibrations by B3LYP-D4 in C-PCM water, in PySCF, 5 runs (2 to 15 atoms): 7 to 264 s each on 4 vCPUs (AMD EPYC, Intel Xeon).", "search by a learned potential (OrbMol-v2) plus a model of solvation, 2 runs (2 to 3 atoms): 10 to 11 s each on 4 vCPUs (AMD EPYC).", "def2-TZVPD single points in PySCF, in four functionals in SMD water, and in ωB97M-V also in C-PCM and a vacuum, 10 runs (2 to 25 atoms): 11 to 593 s each on 4 vCPUs (AMD EPYC, Intel Xeon)."]}